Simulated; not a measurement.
{"material": "ScAs on 6H-SiC(0001)", "family": "contacts to silicon carbide", "design": {"semiconductor": "6H-SiC", "face": "(0001)", "contact": "ScAs"}, "name": "ScAs on 6H-SiC(0001)", "semiconductor": "6H-SiC", "semiconductor_face": "(0001)", "contact": "ScAs", "contact_structure": "rock salt", "contact_space_group": "Fm-3m", "spin": "none, so any magnetic order is left out", "terminating_element": null, "segregated_element": null, "method": "Periodic cells of alternating semiconductor and contact, each with two interfaces and its own orientation of the contact, which takes the strain. The learned potential PET-MAD chose each cell's endings and arrangement. Our DFT code then relaxed all but the semiconductor's middle in r²SCAN (PAW, 480 eV). A barrier joins r²SCAN's Fermi level to the bulk's HSE06 band edges through the electrostatic potential in that middle, with spin–orbit coupling in the valence edge. It is the named face's, and the interface energy is the mean of that face's and the opposite one's. The interface energy is against the bulk semiconductor and the strained contact, whose strain energy is the learned potential's, at the chemical potentials given, which are in the middle of any range that is left free, and against the pure element for any added atoms. That with no reservoir has each cell at the potentials that favour it least, of those that the two crystals allow. A relaxation has settled once its forces are under 0.12 eV/Å and the next step promises under 0.03 eV, or once they are under 0.35 eV/Å and two steps have gained under 0.03 eV.", "check_against_measurements": {"summary": "This method failed its comparison with measurements on such contacts. Against 8 published barriers of cleanly laid or reacted contacts on bare 6H-SiC, it was 0.39 eV off (root mean square), and 0.18 eV too high on average. Seven more, on oxygen-covered 3C-SiC, were 0.71 eV too low. Over all 15, the difference between two contacts was 0.51 eV off, which is worse than the 0.41 eV of predicting none, and had the right sign in only 12 of 23 pairs that differ by 0.2 eV or more. Most compounds, and interface energies, are unchecked. The calculated gaps are 0.11 to 0.14 eV under the measured ones in Hara's thesis (Kyoto University). So these values are this method's, and aren't known to be a real contact's.", "properties": {}}, "notes": ["on this polar face the barrier is rough, as the potential's slope in the semiconductor's middle is followed in a straight line to the face", "arsenic's chemical potential is against its layers as r²SCAN relaxed them, which lie much further apart than in grey arsenic", "every interface is clean and at 0 K; the search lets the outer 3 to 4 Å of each crystal mix, which for a reactive metal can take up most or all of the contact, as that may be only 11 Å thick", "the search is short and can miss the lowest arrangement, and the barriers have no image lowering or band bending", "the k-mesh is shifted to leave out the zone's centre, so states at a band's very edge aren't sampled; a negative barrier means that the Fermi level lies in the band, and its size is rough", "VASP supplied the band edges' small steps from the k-mesh to the true extrema, and the spin–orbit shift", "the search could add or remove outer atoms, so the element that meets the contact needn't be the one that usually ends this face"], "electron_barrier_eV": 1.01, "hole_barrier_eV": 1.9, "hse06_band_gap_eV": 2.91, "interface_energy_J_per_m2": 2.12, "interface_energy_with_no_reservoir_J_per_m2": 2.4, "values_are": "means over the cells", "cells_without_a_result": 0, "barrier_standard_error_eV": 0.3, "barrier_standard_error_is": "from these cells' scatter", "chemical_potentials_against_the_elements_eV": {"Si": -0.36, "C": -0.36, "Sc": -1.61, "As": -1.61}, "cells": [{"contact_face": "(111)", "contact_strains_percent": [5.1, 5.1], "area_angstrom2": 57.4, "formula": "C63As20Sc21Si63", "electron_barrier_eV": 0.42, "hole_barrier_eV": 2.49, "interface_energy_J_per_m2": 1.88, "rough_electron_barrier_at_the_opposite_face_eV": 0.7, "k_mesh": [4, 4, 1], "largest_force_eV_per_angstrom": 0.095, "relaxation_settled": true, "thickest_mixed_layer_angstrom": 0.0, "contact_atoms": 41, "contact_atoms_over_3.6_angstrom_from_the_semiconductors": 29, "structure_from_the_learned_potential": {"lattice_angstrom": [[-1.538, 7.993, 0.0], [-6.153, -5.329, 0.0], [0.774, 3.993, 38.456]], "species": ["Sc", "Sc", "Sc", "Sc", "As", "As", "As", "As", "Sc", "Sc", "Sc", "Sc", "Sc", "C", "C", "C", "C", "C", "C", "C", "Si", "Si", "Si", "Si", "Si", "Si", "Si", "C", "C", "C", "C", "C", "C", "C", "Si", "Si", "Si", "Si", "Si", "Si", "Si", "C", "C", "C", "C", "C", "C", "C", "Si", "Si", "Si", "Si", "Si", "Si", "Si", "C", "C", "C", "C", "C", "C", "C", "Si", "Si", "Si", "Si", "Si", "Si", "Si", "C", "C", "C", "C", "C", "C", "C", "Si", "Si", "Si", "Si", "Si", "Si", "Si", "C", "C", "C", "C", "C", "C", "C", "Si", "Si", "Si", "Si", "Si", "Si", "Si", "C", "C", "C", "C", "C", "C", "C", "Si", "Si", "Si", "Si", "Si", "Si", "Si", "C", "C", "C", "C", "C", "C", "C", "Si", "Si", "Si", "Si", "Si", "Si", "Si", "C", "C", "C", "C", "C", "C", "C", "Si", "Si", "Si", "Si", "Si", "Si", "Si", "As", "As", "As", "As", "Sc", "Sc", "Sc", "Sc", "As", "As", "As", "As", "Sc", "Sc", "Sc", "Sc", "As", "As", "As", "As", "Sc", "Sc", "Sc", "Sc", "As", "As", "As", "As"], "cartesian_positions_angstrom": [[-6.156, 0.003, -15.336], [-3.122, 2.672, -15.289], [-2.287, -1.369, -15.287], [-5.36, -3.954, -15.286], [-1.539, 0.892, -13.888], [-5.426, 2.186, -13.628], [-4.627, -1.721, -13.629], [-2.259, 4.868, -13.628], [-4.62, 4.444, -12.277], [-7.54, 2.701, -11.984], [-1.649, 2.781, -11.983], [-3.124, -0.153, -11.983], [-6.156, 0.001, -11.948], [-1.54, 0.887, -10.474], [-6.13, 3.6, -10.427], [-3.131, 3.548, -10.426], [-3.048, -1.823, -10.426], [-1.459, 6.287, -10.426], [-6.255, -1.742, -10.427], [-4.594, 0.783, -10.428], [-6.143, -3.507, -9.773], [-1.506, -0.922, -9.773], [-3.122, 1.762, -9.773], [-6.063, 1.805, -9.744], [-1.611, 4.505, -9.744], [-4.637, -0.984, -9.745], [-4.616, 4.438, -9.678], [-6.161, -3.549, -7.886], [-1.532, -0.885, -7.886], [-3.078, 1.767, -7.886], [-1.555, 4.456, -7.867], [-6.133, 1.781, -7.867], [-4.623, -0.91, -7.867], [-4.616, 4.44, -7.827], [-1.546, 2.667, -7.246], [-7.687, 2.667, -7.246], [-3.078, -0.008, -7.246], [-6.155, -0.001, -7.237], [-4.626, -2.672, -7.215], [-4.605, 2.658, -7.215], [-3.078, 5.34, -7.215], [-4.62, -2.668, -5.338], [-6.154, -0.001, -5.35], [-3.078, -0.002, -5.355], [-4.612, 2.662, -5.337], [0.0, 0.0, -5.355], [-1.541, 2.665, -5.355], [-3.078, 5.333, -5.337], [-6.157, -3.554, -4.717], [-1.539, 4.441, -4.717], [-4.616, -0.888, -4.717], [-6.154, 1.775, -4.717], [-1.539, -0.885, -4.717], [-3.075, 1.774, -4.716], [-4.616, 4.44, -4.712], [-6.153, -3.553, -2.831], [-1.538, 4.441, -2.831], [-4.615, -0.888, -2.831], [-6.153, 1.776, -2.831], [-1.538, -0.888, -2.831], [-3.077, 1.776, -2.831], [-4.615, 4.441, -2.831], [-1.538, 0.888, -2.204], [-3.077, 3.553, -2.204], [-6.153, -1.776, -2.204], [-1.538, 6.217, -2.204], [-3.077, -1.776, -2.204], [-4.615, 0.888, -2.204], [-6.153, 3.553, -2.204], [-1.538, 0.888, -0.317], [-3.077, 3.553, -0.317], [-6.153, -1.776, -0.317], [-1.538, 6.217, -0.317], [-3.077, -1.776, -0.317], [-4.615, 0.888, -0.317], [-6.153, 3.553, -0.317], [-4.615, -2.664, 0.314], [-6.153, 0.0, 0.314], [-3.077, 0.0, 0.314], [-4.615, 2.664, 0.314], [0.0, 0.0, 0.314], [-1.538, 2.664, 0.314], [-3.077, 5.329, 0.314], [-4.615, -2.664, 2.206], [-6.153, 0.0, 2.206], [-3.077, 0.0, 2.206], [-4.615, 2.664, 2.206], [0.0, 0.0, 2.206], [-1.538, 2.664, 2.206], [-3.077, 5.329, 2.206], [-1.538, 0.888, 2.831], [-3.077, 3.553, 2.831], [-6.153, -1.776, 2.831], [-1.538, 6.217, 2.831], [-3.077, -1.776, 2.831], [-4.615, 0.888, 2.831], [-6.153, 3.553, 2.831], [-1.54, 0.894, 4.72], [-3.072, 3.552, 4.72], [-6.157, -1.779, 4.72], [-1.534, 6.219, 4.729], [-3.077, -1.775, 4.725], [-4.618, 0.892, 4.729], [-6.154, 3.55, 4.73], [-6.155, -3.554, 5.346], [-1.536, 4.441, 5.346], [-4.624, -0.889, 5.335], [-6.153, 1.777, 5.366], [-1.535, -0.879, 5.335], [-3.078, 1.779, 5.346], [-4.609, 4.435, 5.335], [-1.536, -0.861, 7.226], [-4.595, 4.426, 7.225], [-4.639, -0.897, 7.225], [-1.54, 4.443, 7.249], [-6.152, -3.55, 7.249], [-3.076, 1.774, 7.25], [-6.154, 1.778, 7.293], [-3.076, 5.362, 7.821], [-4.588, -2.679, 7.823], [-3.105, -0.016, 7.824], [-1.538, 2.666, 7.87], [-4.599, 2.661, 7.895], [-6.165, -0.01, 7.895], [-6.158, -5.311, 7.895], [-3.077, 5.417, 9.693], [-4.542, -2.704, 9.696], [-3.15, -0.042, 9.698], [-1.539, 2.667, 9.794], [-4.568, 2.645, 9.85], [-6.196, -0.027, 9.851], [-6.158, -5.276, 9.85], [-4.506, 4.448, 10.398], [-4.667, -0.982, 10.403], [-1.595, -0.795, 10.402], [-3.029, 1.677, 10.402], [-1.651, 4.453, 10.403], [-6.09, -3.458, 10.404], [-6.153, 1.779, 10.453], [-2.931, 4.443, 12.452], [-5.458, -2.344, 12.455], [-2.38, 0.586, 12.456], [-6.153, 1.777, 12.726], [-2.334, 6.739, 13.973], [-4.661, -0.052, 13.979], [-5.308, 3.982, 13.978], [-1.536, 2.67, 14.129], [-3.076, -1.772, 15.495], [-6.124, -4.419, 15.54], [-3.843, 2.189, 15.541], [-6.952, -0.422, 15.54], [-3.08, 4.444, 17.074], [-6.152, 1.777, 17.077], [-2.3, 0.443, 17.079], [-5.382, -2.209, 17.074], [-2.308, 6.663, 18.613], [-5.383, 4.003, 18.598], [-1.537, 2.668, 18.624], [-4.61, 0.0, 18.613], [-3.848, 2.232, 20.128], [-6.92, -0.445, 20.127], [-3.078, -1.785, 20.129], [-6.14, -4.436, 20.128], [-3.075, 4.437, 21.694], [-6.154, 1.78, 21.692], [-2.305, 0.445, 21.69], [-5.376, -2.217, 21.694]]}, "structure_relaxed_in_r2scan": {"lattice_angstrom": [[-1.538, 7.993, 0.0], [-6.153, -5.329, 0.0], [0.776, 3.982, 38.419]], "species": ["Sc", "Sc", "Sc", "Sc", "As", "As", "As", "As", "Sc", "Sc", "Sc", "Sc", "Sc", "C", "C", "C", "C", "C", "C", "C", "Si", "Si", "Si", "Si", "Si", "Si", "Si", "C", "C", "C", "C", "C", "C", "C", "Si", "Si", "Si", "Si", "Si", "Si", "Si", "C", "C", "C", "C", "C", "C", "C", "Si", "Si", "Si", "Si", "Si", "Si", "Si", "C", "C", "C", "C", "C", "C", "C", "Si", "Si", "Si", "Si", "Si", "Si", "Si", "C", "C", "C", "C", "C", "C", "C", "Si", "Si", "Si", "Si", "Si", "Si", "Si", "C", "C", "C", "C", "C", "C", "C", "Si", "Si", "Si", "Si", "Si", "Si", "Si", "C", "C", "C", "C", "C", "C", "C", "Si", "Si", "Si", "Si", "Si", "Si", "Si", "C", "C", "C", "C", "C", "C", "C", "Si", "Si", "Si", "Si", "Si", "Si", "Si", "C", "C", "C", "C", "C", "C", "C", "Si", "Si", "Si", "Si", "Si", "Si", "Si", "As", "As", "As", "As", "Sc", "Sc", "Sc", "Sc", "As", "As", "As", "As", "Sc", "Sc", "Sc", "Sc", "As", "As", "As", "As", "Sc", "Sc", "Sc", "Sc", "As", "As", "As", "As"], "cartesian_positions_angstrom": [[-6.166, 0.012, -15.352], [-3.113, 2.684, -15.32], [-2.303, -1.355, -15.316], [-5.371, -3.956, -15.316], [-1.551, 0.894, -13.906], [-5.42, 2.188, -13.655], [-4.646, -1.737, -13.652], [-2.266, 4.892, -13.64], [-4.626, 4.44, -12.333], [-7.564, 2.669, -12.01], [-1.63, 2.778, -12.011], [-3.118, -0.154, -11.999], [-6.132, -0.004, -11.973], [-1.535, 0.893, -10.462], [-6.136, 3.593, -10.42], [-3.118, 3.552, -10.418], [-3.056, -1.812, -10.416], [-1.47, 6.275, -10.418], [-6.238, -1.745, -10.416], [-4.598, 0.807, -10.414], [-6.138, -3.517, -9.782], [-1.511, -0.918, -9.781], [-3.114, 1.771, -9.783], [-6.076, 1.803, -9.75], [-1.598, 4.491, -9.748], [-4.631, -0.963, -9.749], [-4.614, 4.439, -9.705], [-6.159, -3.548, -7.884], [-1.531, -0.886, -7.884], [-3.077, 1.768, -7.884], [-1.553, 4.456, -7.863], [-6.133, 1.781, -7.863], [-4.621, -0.908, -7.863], [-4.615, 4.44, -7.837], [-1.543, 2.666, -7.251], [-7.687, 2.668, -7.251], [-3.075, -0.005, -7.251], [-6.153, -0.0, -7.241], [-4.622, -2.673, -7.224], [-4.604, 2.661, -7.224], [-3.08, 5.338, -7.223], [-4.619, -2.668, -5.336], [-6.153, -0.0, -5.347], [-3.076, -0.002, -5.352], [-4.61, 2.662, -5.336], [0.002, 0.001, -5.352], [-1.54, 2.665, -5.352], [-3.077, 5.334, -5.336], [-6.156, -3.554, -4.719], [-1.538, 4.441, -4.719], [-4.615, -0.888, -4.72], [-6.153, 1.776, -4.719], [-1.537, -0.885, -4.719], [-3.074, 1.774, -4.719], [-4.615, 4.44, -4.715], [-6.153, -3.553, -2.831], [-1.538, 4.441, -2.831], [-4.615, -0.888, -2.831], [-6.153, 1.776, -2.831], [-1.538, -0.888, -2.831], [-3.077, 1.776, -2.831], [-4.615, 4.441, -2.831], [-1.538, 0.888, -2.204], [-3.077, 3.553, -2.204], [-6.153, -1.776, -2.204], [-1.538, 6.217, -2.204], [-3.077, -1.776, -2.204], [-4.615, 0.888, -2.204], [-6.153, 3.553, -2.204], [-1.538, 0.888, -0.317], [-3.077, 3.553, -0.317], [-6.153, -1.776, -0.317], [-1.538, 6.217, -0.317], [-3.077, -1.776, -0.317], [-4.615, 0.888, -0.317], [-6.153, 3.553, -0.317], [-4.615, -2.664, 0.314], [-6.153, 0.0, 0.314], [-3.077, 0.0, 0.314], [-4.615, 2.664, 0.314], [0.0, 0.0, 0.314], [-1.538, 2.664, 0.314], [-3.077, 5.329, 0.314], [-4.615, -2.664, 2.206], [-6.153, 0.0, 2.206], [-3.077, 0.0, 2.206], [-4.615, 2.664, 2.206], [0.0, 0.0, 2.206], [-1.538, 2.664, 2.206], [-3.077, 5.329, 2.206], [-1.538, 0.888, 2.831], [-3.077, 3.553, 2.831], [-6.153, -1.776, 2.831], [-1.538, 6.217, 2.831], [-3.077, -1.776, 2.831], [-4.615, 0.888, 2.831], [-6.153, 3.553, 2.831], [-1.538, 0.893, 4.717], [-3.072, 3.552, 4.717], [-6.156, -1.778, 4.717], [-1.534, 6.219, 4.726], [-3.076, -1.776, 4.724], [-4.616, 0.891, 4.726], [-6.153, 3.551, 4.726], [-6.154, -3.552, 5.347], [-1.535, 4.441, 5.346], [-4.624, -0.889, 5.339], [-6.152, 1.777, 5.366], [-1.534, -0.878, 5.337], [-3.076, 1.779, 5.347], [-4.608, 4.433, 5.338], [-1.533, -0.862, 7.219], [-4.595, 4.428, 7.221], [-4.636, -0.896, 7.222], [-1.541, 4.443, 7.242], [-6.148, -3.547, 7.243], [-3.072, 1.773, 7.243], [-6.152, 1.778, 7.284], [-3.078, 5.365, 7.828], [-4.583, -2.677, 7.833], [-3.102, -0.019, 7.83], [-1.536, 2.667, 7.876], [-4.594, 2.66, 7.898], [-6.166, -0.011, 7.9], [-6.155, -5.309, 7.9], [-3.077, 5.42, 9.695], [-4.534, -2.703, 9.704], [-3.149, -0.045, 9.699], [-1.536, 2.668, 9.78], [-4.568, 2.642, 9.841], [-6.194, -0.022, 9.845], [-6.152, -5.276, 9.846], [-4.506, 4.442, 10.406], [-4.665, -0.975, 10.413], [-1.588, -0.796, 10.409], [-3.024, 1.68, 10.405], [-1.648, 4.45, 10.404], [-6.091, -3.457, 10.41], [-6.15, 1.781, 10.453], [-2.937, 4.434, 12.447], [-5.467, -2.342, 12.458], [-2.372, 0.585, 12.45], [-6.155, 1.781, 12.725], [-2.291, 6.672, 14.051], [-4.639, -0.005, 14.044], [-5.38, 3.975, 14.052], [-1.548, 2.67, 14.164], [-3.079, -1.775, 15.481], [-6.137, -4.43, 15.548], [-3.849, 2.194, 15.55], [-6.943, -0.428, 15.548], [-3.086, 4.439, 17.088], [-6.158, 1.773, 17.104], [-2.31, 0.434, 17.086], [-5.381, -2.22, 17.087], [-2.311, 6.654, 18.588], [-5.387, 4.0, 18.579], [-1.543, 2.663, 18.588], [-4.612, -0.004, 18.588], [-3.846, 2.227, 20.096], [-6.925, -0.448, 20.095], [-3.081, -1.783, 20.097], [-6.151, -4.438, 20.094], [-3.076, 4.432, 21.642], [-6.162, 1.775, 21.638], [-2.313, 0.438, 21.635], [-5.381, -2.225, 21.637]]}}, {"contact_face": "(100)", "contact_strains_percent": [1.1, -2.7], "area_angstrom2": 73.8, "formula": "C81As24Sc25Si82", "electron_barrier_eV": 1.19, "hole_barrier_eV": 1.72, "interface_energy_J_per_m2": 2.3, "rough_electron_barrier_at_the_opposite_face_eV": 2.02, "k_mesh": [6, 2, 1], "largest_force_eV_per_angstrom": 0.101, "relaxation_settled": true, "thickest_mixed_layer_angstrom": 0.0, "contact_atoms": 49, "contact_atoms_over_3.6_angstrom_from_the_semiconductors": 29, "structure_from_the_learned_potential": {"lattice_angstrom": [[0.0, 5.329, 0.0], [-13.845, -2.664, 0.0], [3.394, 0.944, 36.547]], "species": ["Sc", "As", "As", "As", "As", "As", "Sc", "Sc", "Sc", "Sc", "As", "Sc", "Sc", "Sc", "Sc", "Sc", "As", "As", "As", "As", "C", "C", "C", "C", "C", "C", "C", "C", "C", "Si", "Si", "Si", "Si", "Si", "Si", "Si", "Si", "Si", "C", "C", "C", "C", "C", "C", "C", "C", "C", "Si", "Si", "Si", "Si", "Si", "Si", "Si", "Si", "Si", "C", "C", "C", "C", "C", "C", "C", "C", "C", "Si", "Si", "Si", "Si", "Si", "Si", "Si", "Si", "Si", "C", "C", "C", "C", "C", "C", "C", "C", "C", "Si", "Si", "Si", "Si", "Si", "Si", "Si", "Si", "Si", "C", "C", "C", "C", "C", "C", "C", "C", "C", "Si", "Si", "Si", "Si", "Si", "Si", "Si", "Si", "Si", "C", "C", "C", "C", "C", "C", "C", "C", "C", "Si", "Si", "Si", "Si", "Si", "Si", "Si", "Si", "Si", "C", "C", "C", "C", "C", "C", "C", "C", "C", "Si", "Si", "Si", "Si", "Si", "Si", "Si", "Si", "Si", "C", "C", "C", "C", "C", "C", "C", "C", "C", "Si", "Si", "Si", "Si", "Si", "Si", "Si", "Si", "Si", "C", "C", "C", "C", "C", "C", "C", "C", "C", "Si", "Si", "Si", "Si", "Si", "Si", "Si", "Si", "Si", "Si", "As", "As", "As", "As", "Sc", "Sc", "Sc", "Sc", "Sc", "Sc", "Sc", "Sc", "Sc", "Sc", "As", "As", "As", "As", "As", "Sc", "As", "Sc", "As", "Sc", "As", "Sc", "As", "Sc", "As"], "cartesian_positions_angstrom": [[-9.234, 0.835, -15.502], [-9.232, 3.496, -15.394], [-11.996, 0.834, -15.316], [-6.471, 0.834, -15.308], [-3.653, 3.501, -15.269], [-0.966, 0.837, -15.268], [-6.441, 3.498, -15.326], [-12.022, -1.832, -15.32], [-0.861, 3.502, -15.275], [-3.76, 0.838, -15.269], [-9.233, 0.786, -12.911], [-9.232, 3.461, -12.624], [-3.548, 3.481, -12.522], [-1.073, 0.818, -12.524], [-6.696, 0.794, -12.507], [-11.77, 0.792, -12.509], [-3.924, 0.817, -12.39], [-0.695, 3.483, -12.39], [-12.069, -1.867, -12.382], [-6.394, 3.464, -12.38], [-4.572, 0.88, -10.402], [-0.047, 3.545, -10.402], [-9.232, 3.552, -10.398], [-7.643, 0.887, -10.37], [-10.82, 0.887, -10.372], [-3.105, 3.551, -10.347], [-1.514, 0.886, -10.346], [-12.3, -1.772, -10.351], [-6.163, 3.557, -10.349], [-9.232, 1.766, -9.854], [-7.735, -0.868, -9.793], [-10.729, -0.867, -9.793], [-1.595, 4.461, -9.773], [-3.024, 1.798, -9.772], [-6.162, 1.766, -9.76], [-0.023, 1.761, -9.755], [-4.595, 4.426, -9.754], [-12.302, 1.766, -9.76], [-9.231, 1.769, -7.895], [-7.691, -0.892, -7.872], [-10.771, -0.892, -7.872], [-3.075, 1.774, -7.86], [-1.543, 4.438, -7.86], [-6.132, 1.776, -7.867], [-4.628, -0.882, -7.862], [-13.835, -0.882, -7.862], [-12.33, 1.776, -7.868], [-7.702, 2.66, -7.262], [-10.761, 2.66, -7.262], [-9.231, 0.002, -7.256], [-3.079, 0.001, -7.238], [-1.538, 2.666, -7.238], [-6.165, -0.002, -7.239], [-12.298, -0.002, -7.24], [-4.605, 2.666, -7.236], [-0.012, 0.001, -7.236], [-12.306, 0.001, -5.341], [-9.231, -0.002, -5.347], [-10.77, 2.662, -5.352], [-6.157, 0.001, -5.34], [-7.693, 2.661, -5.351], [-3.08, -0.001, -5.338], [-4.615, 2.667, -5.338], [-0.002, 0.002, -5.339], [-1.538, 2.664, -5.338], [0.002, 1.778, -4.722], [-10.767, -0.891, -4.728], [-12.305, 1.777, -4.726], [-7.695, -0.891, -4.728], [-9.231, 1.774, -4.73], [-4.618, 4.442, -4.722], [-6.156, 1.778, -4.726], [-1.539, 4.441, -4.722], [-3.077, 1.776, -4.722], [0.0, 1.776, -2.831], [-10.768, -0.888, -2.831], [-12.307, 1.776, -2.831], [-7.692, -0.888, -2.831], [-9.23, 1.776, -2.831], [-4.615, 4.441, -2.831], [-6.153, 1.776, -2.831], [-1.538, 4.441, -2.831], [-3.077, 1.776, -2.831], [-1.538, 0.888, -2.204], [-12.307, -1.776, -2.204], [0.0, 3.553, -2.204], [-9.23, -1.776, -2.204], [-10.768, 0.888, -2.204], [-6.153, 3.553, -2.204], [-7.692, 0.888, -2.204], [-3.077, 3.553, -2.204], [-4.615, 0.888, -2.204], [-1.538, 0.888, -0.317], [-12.307, -1.776, -0.317], [0.0, 3.553, -0.317], [-9.23, -1.776, -0.317], [-10.768, 0.888, -0.317], [-6.153, 3.553, -0.317], [-7.692, 0.888, -0.317], [-3.077, 3.553, -0.317], [-4.615, 0.888, -0.317], [-12.307, 0.0, 0.314], [-9.23, 0.0, 0.314], [-10.768, 2.664, 0.314], [-6.153, 0.0, 0.314], [-7.692, 2.664, 0.314], [-3.077, 0.0, 0.314], [-4.615, 2.664, 0.314], [0.0, 0.0, 0.314], [-1.538, 2.664, 0.314], [-12.307, 0.0, 2.206], [-9.23, 0.0, 2.206], [-10.768, 2.664, 2.206], [-6.153, 0.0, 2.206], [-7.692, 2.664, 2.206], [-3.077, 0.0, 2.206], [-4.615, 2.664, 2.206], [0.0, 0.0, 2.206], [-1.538, 2.664, 2.206], [-1.538, 0.888, 2.831], [-12.307, -1.776, 2.831], [0.0, 3.553, 2.831], [-9.23, -1.776, 2.831], [-10.768, 0.888, 2.831], [-6.153, 3.553, 2.831], [-7.692, 0.888, 2.831], [-3.077, 3.553, 2.831], [-4.615, 0.888, 2.831], [-1.536, 0.89, 4.721], [-12.307, -1.778, 4.724], [0.002, 3.548, 4.726], [-9.229, -1.772, 4.724], [-10.77, 0.893, 4.724], [-6.156, 3.548, 4.726], [-7.692, 0.887, 4.724], [-3.076, 3.561, 4.721], [-4.617, 0.89, 4.72], [0.002, 1.77, 5.354], [-10.771, -0.884, 5.342], [-12.31, 1.776, 5.353], [-7.688, -0.888, 5.352], [-9.228, 1.78, 5.342], [-4.622, 4.443, 5.342], [-6.155, 1.769, 5.353], [-1.531, 4.443, 5.342], [-3.077, 1.783, 5.33], [-3.076, 1.789, 7.208], [-9.222, 1.782, 7.229], [-10.777, -0.882, 7.229], [-4.624, 4.444, 7.236], [-1.527, 4.444, 7.237], [-12.315, 1.777, 7.258], [-7.683, -0.886, 7.257], [-13.847, -0.9, 7.262], [-6.152, 1.765, 7.26], [-3.076, 0.014, 7.811], [-10.761, 2.67, 7.85], [-9.238, 0.006, 7.85], [-1.544, 2.667, 7.855], [-4.608, 2.666, 7.853], [-7.688, 2.664, 7.87], [-12.311, -0.002, 7.873], [-13.848, 2.657, 7.902], [-6.149, -0.008, 7.9], [-3.076, 0.031, 9.661], [-10.745, 2.669, 9.725], [-9.259, 0.005, 9.724], [-1.551, 2.67, 9.745], [-4.604, 2.669, 9.741], [-12.333, 0.004, 9.785], [-7.671, 2.669, 9.781], [-0.002, 5.317, 9.906], [-6.155, -0.013, 9.906], [-4.514, 4.429, 10.394], [-12.229, 1.775, 10.394], [-1.639, 4.43, 10.4], [-7.774, -0.889, 10.394], [-10.778, -0.898, 10.431], [-9.225, 1.768, 10.428], [-3.078, 1.775, 10.427], [-6.122, 1.807, 10.406], [-0.035, 1.807, 10.412], [-3.074, 4.401, 12.526], [-11.512, 1.768, 12.771], [-8.49, -0.898, 12.767], [-0.286, 1.841, 12.796], [-5.864, 1.846, 12.783], [-0.365, 4.499, 13.13], [-5.786, -0.824, 13.11], [-8.646, 1.769, 13.137], [-11.359, -0.893, 13.146], [-3.066, 1.753, 13.183], [-3.067, 4.431, 15.672], [-11.427, 1.773, 15.722], [-8.574, -0.892, 15.707], [-5.864, 1.789, 15.682], [-0.284, 1.789, 15.757], [-0.324, 4.451, 15.76], [-5.82, -0.877, 15.722], [-8.645, 1.774, 15.757], [-11.36, -0.89, 15.774], [-3.066, 1.773, 15.788], [-5.832, -0.884, 18.463], [-3.056, 4.443, 18.459], [-3.057, 1.778, 18.513], [-0.294, 1.781, 18.496], [-11.383, -0.886, 18.535], [-8.617, -0.887, 18.466], [-8.628, 1.777, 18.502], [-5.843, 1.78, 18.361], [-0.298, 4.445, 18.534], [-11.388, 1.778, 18.49]]}, "structure_relaxed_in_r2scan": {"lattice_angstrom": [[0.0, 5.329, 0.0], [-13.845, -2.664, 0.0], [3.388, 0.951, 36.512]], "species": ["Sc", "As", "As", "As", "As", "As", "Sc", "Sc", "Sc", "Sc", "As", "Sc", "Sc", "Sc", "Sc", "Sc", "As", "As", "As", "As", "C", "C", "C", "C", "C", "C", "C", "C", "C", "Si", "Si", "Si", "Si", "Si", "Si", "Si", "Si", "Si", "C", "C", "C", "C", "C", "C", "C", "C", "C", "Si", "Si", "Si", "Si", "Si", "Si", "Si", "Si", "Si", "C", "C", "C", "C", "C", "C", "C", "C", "C", "Si", "Si", "Si", "Si", "Si", "Si", "Si", "Si", "Si", "C", "C", "C", "C", "C", "C", "C", "C", "C", "Si", "Si", "Si", "Si", "Si", "Si", "Si", "Si", "Si", "C", "C", "C", "C", "C", "C", "C", "C", "C", "Si", "Si", "Si", "Si", "Si", "Si", "Si", "Si", "Si", "C", "C", "C", "C", "C", "C", "C", "C", "C", "Si", "Si", "Si", "Si", "Si", "Si", "Si", "Si", "Si", "C", "C", "C", "C", "C", "C", "C", "C", "C", "Si", "Si", "Si", "Si", "Si", "Si", "Si", "Si", "Si", "C", "C", "C", "C", "C", "C", "C", "C", "C", "Si", "Si", "Si", "Si", "Si", "Si", "Si", "Si", "Si", "C", "C", "C", "C", "C", "C", "C", "C", "C", "Si", "Si", "Si", "Si", "Si", "Si", "Si", "Si", "Si", "Si", "As", "As", "As", "As", "Sc", "Sc", "Sc", "Sc", "Sc", "Sc", "Sc", "Sc", "Sc", "Sc", "As", "As", "As", "As", "As", "Sc", "As", "Sc", "As", "Sc", "As", "Sc", "As", "Sc", "As"], "cartesian_positions_angstrom": [[-9.23, 0.829, -15.42], [-9.23, 3.492, -15.366], [-11.996, 0.831, -15.289], [-6.465, 0.831, -15.286], [-3.668, 3.498, -15.266], [-0.949, 0.833, -15.261], [-6.445, 3.495, -15.369], [-12.01, -1.835, -15.347], [-0.892, 3.497, -15.301], [-3.728, 0.834, -15.29], [-9.231, 0.79, -12.753], [-9.227, 3.466, -12.611], [-3.577, 3.464, -12.521], [-1.036, 0.798, -12.518], [-6.614, 0.786, -12.506], [-11.846, 0.785, -12.505], [-3.876, 0.796, -12.387], [-0.739, 3.46, -12.386], [-12.048, -1.875, -12.376], [-6.41, 3.456, -12.375], [-4.569, 0.88, -10.398], [-0.048, 3.545, -10.397], [-9.231, 3.556, -10.384], [-7.664, 0.888, -10.36], [-10.799, 0.888, -10.361], [-3.097, 3.551, -10.348], [-1.521, 0.887, -10.347], [-12.297, -1.769, -10.334], [-6.166, 3.56, -10.334], [-9.232, 1.784, -9.823], [-7.732, -0.878, -9.776], [-10.73, -0.877, -9.776], [-1.589, 4.463, -9.761], [-3.028, 1.799, -9.761], [-6.157, 1.774, -9.763], [-0.024, 1.762, -9.753], [-4.593, 4.426, -9.753], [-12.305, 1.773, -9.763], [-9.231, 1.768, -7.887], [-7.692, -0.888, -7.868], [-10.771, -0.888, -7.868], [-3.075, 1.774, -7.858], [-1.541, 4.438, -7.858], [-6.135, 1.774, -7.871], [-4.626, -0.881, -7.862], [-13.835, -0.882, -7.862], [-12.327, 1.774, -7.871], [-7.699, 2.662, -7.258], [-10.763, 2.662, -7.258], [-9.231, 0.001, -7.247], [-3.078, 0.002, -7.236], [-1.538, 2.666, -7.235], [-6.161, -0.003, -7.239], [-12.301, -0.002, -7.238], [-4.605, 2.666, -7.238], [-0.011, 0.002, -7.237], [-12.306, 0.002, -5.341], [-9.23, -0.001, -5.344], [-10.77, 2.662, -5.352], [-6.155, 0.002, -5.342], [-7.691, 2.662, -5.352], [-3.078, -0.001, -5.339], [-4.615, 2.667, -5.341], [-0.001, 0.002, -5.341], [-1.538, 2.663, -5.339], [0.001, 1.778, -4.721], [-10.768, -0.889, -4.726], [-12.306, 1.778, -4.724], [-7.693, -0.889, -4.726], [-9.23, 1.774, -4.728], [-4.617, 4.442, -4.721], [-6.155, 1.777, -4.724], [-1.539, 4.44, -4.721], [-3.077, 1.776, -4.721], [0.0, 1.776, -2.831], [-10.768, -0.888, -2.831], [-12.307, 1.776, -2.831], [-7.692, -0.888, -2.831], [-9.23, 1.776, -2.831], [-4.615, 4.441, -2.831], [-6.153, 1.776, -2.831], [-1.538, 4.441, -2.831], [-3.077, 1.776, -2.831], [-1.538, 0.888, -2.204], [-12.307, -1.776, -2.204], [0.0, 3.553, -2.204], [-9.23, -1.776, -2.204], [-10.768, 0.888, -2.204], [-6.153, 3.553, -2.204], [-7.692, 0.888, -2.204], [-3.077, 3.553, -2.204], [-4.615, 0.888, -2.204], [-1.538, 0.888, -0.317], [-12.307, -1.776, -0.317], [0.0, 3.553, -0.317], [-9.23, -1.776, -0.317], [-10.768, 0.888, -0.317], [-6.153, 3.553, -0.317], [-7.692, 0.888, -0.317], [-3.077, 3.553, -0.317], [-4.615, 0.888, -0.317], [-12.307, 0.0, 0.314], [-9.23, 0.0, 0.314], [-10.768, 2.664, 0.314], [-6.153, 0.0, 0.314], [-7.692, 2.664, 0.314], [-3.077, 0.0, 0.314], [-4.615, 2.664, 0.314], [0.0, 0.0, 0.314], [-1.538, 2.664, 0.314], [-12.307, 0.0, 2.206], [-9.23, 0.0, 2.206], [-10.768, 2.664, 2.206], [-6.153, 0.0, 2.206], [-7.692, 2.664, 2.206], [-3.077, 0.0, 2.206], [-4.615, 2.664, 2.206], [0.0, 0.0, 2.206], [-1.538, 2.664, 2.206], [-1.538, 0.888, 2.831], [-12.307, -1.776, 2.831], [0.0, 3.553, 2.831], [-9.23, -1.776, 2.831], [-10.768, 0.888, 2.831], [-6.153, 3.553, 2.831], [-7.692, 0.888, 2.831], [-3.077, 3.553, 2.831], [-4.615, 0.888, 2.831], [-1.537, 0.887, 4.721], [-12.308, -1.78, 4.723], [0.002, 3.546, 4.726], [-9.23, -1.774, 4.725], [-10.769, 0.89, 4.725], [-6.155, 3.547, 4.726], [-7.691, 0.886, 4.723], [-3.077, 3.556, 4.723], [-4.616, 0.887, 4.721], [0.001, 1.767, 5.352], [-10.772, -0.887, 5.346], [-12.309, 1.775, 5.352], [-7.69, -0.889, 5.351], [-9.227, 1.778, 5.346], [-4.621, 4.441, 5.343], [-6.154, 1.768, 5.352], [-1.532, 4.44, 5.344], [-3.076, 1.78, 5.337], [-3.076, 1.783, 7.217], [-9.222, 1.777, 7.232], [-10.776, -0.888, 7.232], [-4.622, 4.44, 7.236], [-1.53, 4.439, 7.236], [-12.31, 1.775, 7.252], [-7.69, -0.889, 7.251], [-13.847, -0.902, 7.257], [-6.151, 1.763, 7.256], [-3.076, 0.006, 7.829], [-10.758, 2.665, 7.864], [-9.242, 0.001, 7.863], [-1.544, 2.662, 7.864], [-4.608, 2.662, 7.862], [-7.688, 2.662, 7.873], [-12.31, -0.003, 7.875], [-13.847, 2.652, 7.892], [-6.152, -0.012, 7.89], [-3.076, 0.017, 9.685], [-10.745, 2.66, 9.738], [-9.255, -0.004, 9.736], [-1.55, 2.664, 9.75], [-4.603, 2.664, 9.747], [-12.327, 0.002, 9.78], [-7.672, 2.667, 9.778], [-0.003, 5.318, 9.891], [-6.151, -0.011, 9.889], [-4.526, 4.42, 10.401], [-12.234, 1.77, 10.373], [-1.626, 4.42, 10.404], [-7.767, -0.894, 10.369], [-10.776, -0.906, 10.458], [-9.223, 1.759, 10.456], [-3.077, 1.764, 10.459], [-6.124, 1.807, 10.383], [-0.029, 1.807, 10.389], [-3.071, 4.404, 12.602], [-11.488, 1.791, 12.797], [-8.513, -0.873, 12.793], [-0.275, 1.852, 12.8], [-5.873, 1.855, 12.791], [-0.35, 4.51, 13.105], [-5.798, -0.814, 13.074], [-8.668, 1.796, 13.125], [-11.338, -0.869, 13.132], [-3.067, 1.756, 13.17], [-3.066, 4.442, 15.637], [-11.402, 1.785, 15.728], [-8.598, -0.88, 15.704], [-5.84, 1.794, 15.704], [-0.306, 1.791, 15.764], [-0.316, 4.457, 15.74], [-5.828, -0.87, 15.7], [-8.628, 1.784, 15.755], [-11.37, -0.88, 15.767], [-3.069, 1.778, 15.78], [-5.831, -0.878, 18.423], [-3.066, 4.447, 18.442], [-3.069, 1.782, 18.493], [-0.302, 1.787, 18.482], [-11.387, -0.882, 18.498], [-8.614, -0.883, 18.458], [-8.623, 1.781, 18.487], [-5.845, 1.786, 18.391], [-0.301, 4.452, 18.479], [-11.385, 1.783, 18.479]]}}, {"contact_face": "(110)", "contact_strains_percent": [6.0, -2.7], "area_angstrom2": 65.6, "formula": "C72As20Sc22Si72", "electron_barrier_eV": 1.43, "hole_barrier_eV": 1.48, "interface_energy_J_per_m2": 2.17, "rough_electron_barrier_at_the_opposite_face_eV": 0.94, "k_mesh": [6, 2, 1], "largest_force_eV_per_angstrom": 0.227, "relaxation_settled": true, "thickest_mixed_layer_angstrom": 0.0, "contact_atoms": 42, "contact_atoms_over_3.6_angstrom_from_the_semiconductors": 30, "structure_from_the_learned_potential": {"lattice_angstrom": [[0.0, 5.329, 0.0], [-12.307, 0.0, 0.0], [-3.085, -1.539, 36.737]], "species": ["Sc", "Sc", "Sc", "As", "As", "As", "As", "As", "Sc", "Sc", "Sc", "Sc", "C", "C", "C", "C", "C", "C", "C", "C", "Si", "Si", "Si", "Si", "Si", "Si", "Si", "Si", "C", "C", "C", "C", "C", "C", "C", "C", "Si", "Si", "Si", "Si", "Si", "Si", "Si", "Si", "C", "C", "C", "C", "C", "C", "C", "C", "Si", "Si", "Si", "Si", "Si", "Si", "Si", "Si", "C", "C", "C", "C", "C", "C", "C", "C", "Si", "Si", "Si", "Si", "Si", "Si", "Si", "Si", "C", "C", "C", "C", "C", "C", "C", "C", "Si", "Si", "Si", "Si", "Si", "Si", "Si", "Si", "C", "C", "C", "C", "C", "C", "C", "C", "Si", "Si", "Si", "Si", "Si", "Si", "Si", "Si", "C", "C", "C", "C", "C", "C", "C", "C", "Si", "Si", "Si", "Si", "Si", "Si", "Si", "Si", "C", "C", "C", "C", "C", "C", "C", "C", "Si", "Si", "Si", "Si", "Si", "Si", "Si", "Si", "C", "C", "C", "C", "C", "C", "C", "C", "Si", "Si", "Si", "Si", "Si", "Si", "Si", "Si", "As", "As", "As", "Sc", "Sc", "Sc", "Sc", "As", "Sc", "Sc", "As", "As", "Sc", "Sc", "Sc", "As", "As", "As", "Sc", "Sc", "Sc", "As", "As", "As", "Sc", "Sc", "Sc", "As", "As", "As"], "cartesian_positions_angstrom": [[-2.055, 3.36, -14.568], [-10.241, 3.359, -14.566], [-6.138, 3.233, -14.413], [-10.529, 0.686, -14.38], [-1.769, 0.688, -14.377], [-6.142, 0.619, -14.253], [-3.655, 3.528, -12.351], [-8.652, 3.525, -12.346], [-3.252, 0.838, -12.298], [-9.064, 0.835, -12.292], [-0.002, 0.067, -12.043], [-6.156, 5.098, -11.727], [-10.74, 0.893, -10.549], [-1.568, 0.892, -10.551], [-12.307, 3.656, -10.531], [-4.628, 0.855, -10.399], [-7.682, 0.854, -10.398], [-3.132, 3.529, -10.339], [-9.176, 3.53, -10.336], [-6.155, 3.592, -10.22], [-12.308, 1.879, -9.917], [-10.758, 4.446, -9.832], [-1.552, 4.446, -9.833], [-6.154, 1.824, -9.757], [-3.088, 1.75, -9.736], [-9.221, 1.752, -9.734], [-4.616, 4.429, -9.63], [-7.693, 4.43, -9.628], [-12.308, 1.791, -7.976], [-1.544, 4.448, -7.924], [-10.765, 4.448, -7.922], [-3.072, 1.765, -7.865], [-9.237, 1.766, -7.863], [-6.154, 1.759, -7.848], [-7.703, 4.441, -7.781], [-4.606, 4.44, -7.782], [-0.001, 0.014, -7.3], [-1.528, 2.672, -7.274], [-10.782, 2.672, -7.273], [-4.618, 2.649, -7.208], [-7.691, 2.649, -7.208], [-9.249, 5.325, -7.214], [-3.06, 5.324, -7.215], [-6.154, 0.001, -7.185], [-9.243, 0.0, -5.334], [-10.776, 2.668, -5.371], [-6.154, 5.325, -5.313], [-7.696, 2.656, -5.328], [-3.066, 5.329, -5.335], [-4.613, 2.656, -5.328], [-0.001, 0.009, -5.386], [-1.533, 2.668, -5.371], [-10.779, 4.442, -4.727], [-0.001, 1.778, -4.732], [-7.699, 4.438, -4.711], [-9.24, 1.777, -4.718], [-4.609, 4.438, -4.711], [-6.154, 1.773, -4.704], [-1.529, 4.442, -4.727], [-3.068, 1.777, -4.718], [-10.768, 4.441, -2.831], [0.0, 1.776, -2.831], [-7.692, 4.441, -2.831], [-9.23, 1.776, -2.831], [-4.615, 4.441, -2.831], [-6.153, 1.776, -2.831], [-1.538, 4.441, -2.831], [-3.077, 1.776, -2.831], [0.0, 3.553, -2.204], [-1.538, 0.888, -2.204], [-9.23, 3.553, -2.204], [-10.768, 0.888, -2.204], [-6.153, 3.553, -2.204], [-7.692, 0.888, -2.204], [-3.077, 3.553, -2.204], [-4.615, 0.888, -2.204], [0.0, 3.553, -0.317], [-1.538, 0.888, -0.317], [-9.23, 3.553, -0.317], [-10.768, 0.888, -0.317], [-6.153, 3.553, -0.317], [-7.692, 0.888, -0.317], [-3.077, 3.553, -0.317], [-4.615, 0.888, -0.317], [-9.23, 0.0, 0.314], [-10.768, 2.664, 0.314], [-6.153, 5.329, 0.314], [-7.692, 2.664, 0.314], [-3.077, 5.329, 0.314], [-4.615, 2.664, 0.314], [0.0, 0.0, 0.314], [-1.538, 2.664, 0.314], [-9.23, 0.0, 2.206], [-10.768, 2.664, 2.206], [-6.153, 5.329, 2.206], [-7.692, 2.664, 2.206], [-3.077, 5.329, 2.206], [-4.615, 2.664, 2.206], [0.0, 0.0, 2.206], [-1.538, 2.664, 2.206], [0.0, 3.553, 2.831], [-1.538, 0.888, 2.831], [-9.23, 3.553, 2.831], [-10.768, 0.888, 2.831], [-6.153, 3.553, 2.831], [-7.692, 0.888, 2.831], [-3.077, 3.553, 2.831], [-4.615, 0.888, 2.831], [-0.006, 3.554, 4.723], [-1.544, 0.884, 4.732], [-9.23, 3.56, 4.711], [-10.774, 0.894, 4.712], [-6.148, 3.554, 4.723], [-7.685, 0.894, 4.712], [-3.077, 3.544, 4.734], [-4.61, 0.883, 4.731], [-10.772, 4.448, 5.33], [-0.009, 1.777, 5.344], [-7.688, 4.448, 5.33], [-9.23, 1.779, 5.315], [-4.609, 4.436, 5.365], [-6.144, 1.777, 5.344], [-1.545, 4.436, 5.365], [-3.077, 1.77, 5.375], [-10.77, 4.454, 7.214], [-7.69, 4.454, 7.214], [-9.23, 1.78, 7.191], [-0.006, 1.778, 7.236], [-6.148, 1.778, 7.236], [-1.543, 4.432, 7.269], [-4.609, 4.432, 7.27], [-3.076, 1.767, 7.293], [-10.764, 2.674, 7.805], [-7.697, 2.675, 7.804], [-9.23, 5.34, 7.829], [-0.002, 5.329, 7.869], [-6.151, 5.329, 7.869], [-1.532, 2.661, 7.912], [-4.621, 2.66, 7.912], [-3.076, 5.312, 7.932], [-10.75, 2.684, 9.68], [-7.713, 2.685, 9.679], [-9.23, 5.346, 9.73], [-12.299, 0.002, 9.758], [-6.163, 5.331, 9.758], [-1.51, 2.65, 9.845], [-4.648, 2.65, 9.845], [-3.078, 5.303, 9.859], [-9.231, 1.795, 10.264], [-12.23, 1.769, 10.376], [-6.234, 1.77, 10.376], [-10.751, 4.439, 10.411], [-7.711, 4.44, 10.412], [-3.079, 1.769, 10.448], [-4.667, 4.437, 10.524], [-1.487, 4.437, 10.525], [-11.532, 1.78, 12.672], [-6.934, 1.773, 12.67], [-3.079, 1.859, 12.814], [-3.074, 4.539, 12.946], [-6.942, 4.446, 13.025], [-11.514, 4.454, 13.024], [-9.229, 1.787, 14.455], [-9.231, 4.452, 14.606], [-1.071, 1.792, 14.736], [-5.078, 1.789, 14.736], [-1.1, 4.456, 14.862], [-5.052, 4.454, 14.863], [-3.072, 4.459, 16.722], [-7.221, 4.457, 16.647], [-11.235, 4.457, 16.648], [-11.23, 1.792, 16.562], [-3.076, 1.795, 16.676], [-7.231, 1.792, 16.56], [-5.167, 1.795, 18.494], [-9.228, 1.786, 18.486], [-0.976, 1.795, 18.498], [-0.955, 4.459, 18.569], [-5.198, 4.459, 18.566], [-9.23, 4.45, 18.587], [-7.187, 4.446, 20.501], [-11.265, 4.445, 20.503], [-3.078, 4.467, 20.35], [-3.078, 1.805, 20.413], [-7.212, 1.784, 20.51], [-11.249, 1.784, 20.517]]}, "structure_relaxed_in_r2scan": {"lattice_angstrom": [[0.0, 5.329, 0.0], [-12.307, 0.0, 0.0], [-3.085, -1.548, 36.725]], "species": ["Sc", "Sc", "Sc", "As", "As", "As", "As", "As", "Sc", "Sc", "Sc", "Sc", "C", "C", "C", "C", "C", "C", "C", "C", "Si", "Si", "Si", "Si", "Si", "Si", "Si", "Si", "C", "C", "C", "C", "C", "C", "C", "C", "Si", "Si", "Si", "Si", "Si", "Si", "Si", "Si", "C", "C", "C", "C", "C", "C", "C", "C", "Si", "Si", "Si", "Si", "Si", "Si", "Si", "Si", "C", "C", "C", "C", "C", "C", "C", "C", "Si", "Si", "Si", "Si", "Si", "Si", "Si", "Si", "C", "C", "C", "C", "C", "C", "C", "C", "Si", "Si", "Si", "Si", "Si", "Si", "Si", "Si", "C", "C", "C", "C", "C", "C", "C", "C", "Si", "Si", "Si", "Si", "Si", "Si", "Si", "Si", "C", "C", "C", "C", "C", "C", "C", "C", "Si", "Si", "Si", "Si", "Si", "Si", "Si", "Si", "C", "C", "C", "C", "C", "C", "C", "C", "Si", "Si", "Si", "Si", "Si", "Si", "Si", "Si", "C", "C", "C", "C", "C", "C", "C", "C", "Si", "Si", "Si", "Si", "Si", "Si", "Si", "Si", "As", "As", "As", "Sc", "Sc", "Sc", "Sc", "As", "Sc", "Sc", "As", "As", "Sc", "Sc", "Sc", "As", "As", "As", "Sc", "Sc", "Sc", "As", "As", "As", "Sc", "Sc", "Sc", "As", "As", "As"], "cartesian_positions_angstrom": [[-2.018, 3.414, -14.598], [-10.276, 3.415, -14.598], [-6.14, 3.278, -14.489], [-10.552, 0.739, -14.384], [-1.743, 0.738, -14.382], [-6.14, 0.648, -14.247], [-3.62, 3.589, -12.35], [-8.682, 3.588, -12.349], [-3.266, 0.917, -12.334], [-9.047, 0.916, -12.326], [-0.002, 0.075, -12.023], [-6.154, 5.109, -11.744], [-10.738, 0.891, -10.536], [-1.569, 0.89, -10.536], [-12.307, 3.646, -10.518], [-4.625, 0.853, -10.395], [-7.682, 0.853, -10.394], [-3.126, 3.526, -10.339], [-9.181, 3.527, -10.338], [-6.153, 3.59, -10.236], [-12.307, 1.876, -9.908], [-10.757, 4.445, -9.829], [-1.55, 4.445, -9.829], [-6.153, 1.82, -9.764], [-3.087, 1.751, -9.738], [-9.219, 1.752, -9.736], [-4.613, 4.425, -9.642], [-7.693, 4.425, -9.641], [-12.304, 1.789, -7.967], [-1.547, 4.445, -7.914], [-10.76, 4.447, -7.915], [-3.074, 1.768, -7.864], [-9.234, 1.767, -7.863], [-6.155, 1.76, -7.854], [-7.702, 4.442, -7.788], [-4.603, 4.442, -7.788], [-0.001, 0.011, -7.298], [-1.527, 2.668, -7.273], [-10.778, 2.671, -7.272], [-4.62, 2.652, -7.214], [-7.688, 2.652, -7.212], [-9.245, 5.326, -7.214], [-3.061, 5.327, -7.216], [-6.153, 0.0, -7.192], [-9.24, 0.001, -5.331], [-10.775, 2.669, -5.368], [-6.153, 5.327, -5.315], [-7.694, 2.657, -5.329], [-3.066, 5.33, -5.333], [-4.612, 2.657, -5.33], [-0.001, 0.009, -5.382], [-1.532, 2.668, -5.369], [-10.779, 4.443, -4.725], [-0.0, 1.778, -4.73], [-7.697, 4.438, -4.71], [-9.239, 1.778, -4.716], [-4.609, 4.438, -4.71], [-6.153, 1.773, -4.704], [-1.53, 4.442, -4.725], [-3.068, 1.778, -4.716], [-10.768, 4.441, -2.831], [0.0, 1.776, -2.831], [-7.692, 4.441, -2.831], [-9.23, 1.776, -2.831], [-4.615, 4.441, -2.831], [-6.153, 1.776, -2.831], [-1.538, 4.441, -2.831], [-3.077, 1.776, -2.831], [0.0, 3.553, -2.204], [-1.538, 0.888, -2.204], [-9.23, 3.553, -2.204], [-10.768, 0.888, -2.204], [-6.153, 3.553, -2.204], [-7.692, 0.888, -2.204], [-3.077, 3.553, -2.204], [-4.615, 0.888, -2.204], [0.0, 3.553, -0.317], [-1.538, 0.888, -0.317], [-9.23, 3.553, -0.317], [-10.768, 0.888, -0.317], [-6.153, 3.553, -0.317], [-7.692, 0.888, -0.317], [-3.077, 3.553, -0.317], [-4.615, 0.888, -0.317], [-9.23, 0.0, 0.314], [-10.768, 2.664, 0.314], [-6.153, 5.329, 0.314], [-7.692, 2.664, 0.314], [-3.077, 5.329, 0.314], [-4.615, 2.664, 0.314], [0.0, 0.0, 0.314], [-1.538, 2.664, 0.314], [-9.23, 0.0, 2.206], [-10.768, 2.664, 2.206], [-6.153, 5.329, 2.206], [-7.692, 2.664, 2.206], [-3.077, 5.329, 2.206], [-4.615, 2.664, 2.206], [0.0, 0.0, 2.206], [-1.538, 2.664, 2.206], [0.0, 3.553, 2.831], [-1.538, 0.888, 2.831], [-9.23, 3.553, 2.831], [-10.768, 0.888, 2.831], [-6.153, 3.553, 2.831], [-7.692, 0.888, 2.831], [-3.077, 3.553, 2.831], [-4.615, 0.888, 2.831], [-0.007, 3.552, 4.717], [-1.546, 0.881, 4.725], [-9.232, 3.561, 4.71], [-10.769, 0.898, 4.709], [-6.146, 3.554, 4.717], [-7.692, 0.897, 4.709], [-3.075, 3.547, 4.727], [-4.606, 0.883, 4.726], [-10.776, 4.45, 5.325], [-0.011, 1.775, 5.34], [-7.686, 4.448, 5.323], [-9.23, 1.783, 5.33], [-4.607, 4.436, 5.364], [-6.143, 1.776, 5.337], [-1.544, 4.435, 5.367], [-3.075, 1.774, 5.375], [-10.775, 4.455, 7.206], [-7.686, 4.457, 7.204], [-9.227, 1.783, 7.209], [-0.006, 1.779, 7.224], [-6.146, 1.776, 7.221], [-1.544, 4.428, 7.262], [-4.608, 4.434, 7.259], [-3.083, 1.772, 7.284], [-10.777, 2.681, 7.8], [-7.679, 2.683, 7.801], [-9.23, 5.321, 7.826], [-0.01, 5.332, 7.868], [-6.144, 5.33, 7.87], [-1.533, 2.657, 7.911], [-4.627, 2.663, 7.912], [-3.075, 5.315, 7.928], [-10.763, 2.68, 9.687], [-7.699, 2.681, 9.688], [-9.23, 5.322, 9.745], [-12.301, 0.001, 9.743], [-6.159, 5.332, 9.745], [-1.509, 2.646, 9.836], [-4.642, 2.645, 9.838], [-3.076, 5.306, 9.842], [-9.231, 1.776, 10.055], [-12.243, 1.752, 10.371], [-6.218, 1.755, 10.371], [-10.774, 4.442, 10.444], [-7.686, 4.442, 10.444], [-3.075, 1.762, 10.425], [-4.666, 4.436, 10.53], [-1.488, 4.436, 10.531], [-11.522, 1.805, 12.686], [-6.938, 1.805, 12.686], [-3.076, 1.902, 12.809], [-3.076, 4.581, 12.916], [-6.968, 4.478, 13.031], [-11.49, 4.479, 13.031], [-9.229, 1.817, 14.532], [-9.23, 4.481, 14.608], [-1.082, 1.819, 14.714], [-5.069, 1.819, 14.714], [-1.102, 4.478, 14.844], [-5.051, 4.478, 14.844], [-3.075, 4.477, 16.689], [-7.203, 4.479, 16.638], [-11.255, 4.479, 16.638], [-11.233, 1.814, 16.554], [-3.076, 1.81, 16.669], [-7.226, 1.815, 16.553], [-5.171, 1.817, 18.464], [-9.229, 1.808, 18.463], [-0.98, 1.817, 18.465], [-0.95, 4.481, 18.542], [-5.203, 4.481, 18.54], [-9.23, 4.472, 18.563], [-7.196, 4.471, 20.448], [-11.26, 4.472, 20.45], [-3.078, 4.487, 20.296], [-3.078, 1.826, 20.355], [-7.188, 1.808, 20.481], [-11.27, 1.808, 20.485]]}}], "notes_on_the_results": {"notes": ["the search could add or remove atoms at the chemical potentials given, as if from a reservoir, and the interface energy includes what that gained; had the two crystals been their only source, with pure elements left over, the same cells would give 2.40 J/m², or less if those elements reacted in turn"]}, "run_times": ["structure search with the learned potential PET-MAD, 4 runs (117 to 212 atoms): 706 to 1,476 s each on 16 vCPUs (AMD EPYC).", "r²SCAN relaxation in our DFT code, 3 runs (167 to 212 atoms): 174 to 513 s each on 16 vCPUs (AMD EPYC, Intel Xeon).", "r²SCAN single point in our DFT code (167 atoms): 493 s on 16 vCPUs (Intel Xeon).", "r²SCAN single point in our DFT code, 2 runs (186 to 212 atoms): 124 to 163 s each on 16 vCPUs (AMD EPYC)."]}